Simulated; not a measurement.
{"formula": "V5Ir4Pd", "space_group": "P4/mmm", "property": "altermagnetism and spin splitting", "method": {"name": "r²SCAN", "program": "dft", "known_error": "Its classing of a given order agreed with a second analysis for all 137 antiferromagnets in our tests, so it is as sure as the calculated order and structure."}, "notes": ["The values leave out spin–orbit coupling.", "The remaining notes are on the crystal's structure and ground state.", "r²SCAN can give a metal moments that are too large, or that the real one lacks, and can choose the wrong order."], "structure": {"cell": {"a": 2.733, "c": 18.434}, "sites": [["V", "1a", 0, 0, 0], ["V", "2g", 0, 0, 0.1981], ["V", "2g", 0, 0, 0.3947], ["Ir", "2h", 0.5, 0.5, 0.0986], ["Ir", "2h", 0.5, 0.5, 0.2967], ["Pd", "1d", 0.5, 0.5, 0.5]], "relaxed_in": "r²SCAN", "starting_structure": "a calculated one from the Alexandria database"}, "values": {"is_altermagnet": false, "largest_spin_moment_within_a_sphere_μB": 0.78}, "ground_state": {"method": "r²SCAN", "program": "dft", "energy_above_hull_meV_per_atom": 66, "magnetic_order": "antiferromagnetic"}, "notes_on_the_results": {"notes": ["In the calculated order, spins are opposed in all of the V3–V3 pairs at 2.73 Å and in none at 3.87 Å. An element's sites are numbered as they come in the structure. The real crystal's pattern can be another.", "It isn't an altermagnet, since a translation takes one spin's atoms to the other's, which makes the two spins' bands the same at every k-point. None of the orders that were searched is one."]}}